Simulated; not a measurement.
{"formula": "Cs2BeCl4", "space_group": "Pnma", "property": "orbital make-up of the electronic states", "method": {"name": "r²SCAN+rVV10, with Löwdin's projections of the states", "program": "our DFT code", "known_error": "In our tests on 61 crystals, our DFT code and VASP agreed within 0.05 eV on a centre and 1 point on a share nine times in ten, but another choice of orbitals often changes a share by 10 to 60% of itself, and typically moves a centre by 0.1 eV, or by 0.3 for an early metal's d and 0.7 for a metal's p."}, "notes": ["Our DFT code projects the states on free atoms' orbitals, made orthogonal by Löwdin's method, and our own script averages over energy, so counts and shares are approximate.", "A shell's centre is the mean energy of the middle 80% of its filled states, over all its element's atoms, and its marks are the means around their 10% and 90% points. Its count includes its share of the bonds, so a formally empty shell has one too.", "Energies are from the valence-band top, and states are counted down to −17 eV. A shell may have gaps between its marks, so its centre is a mean and needn't be a level. Weight in a distant band can pull a mark far out, and the centre too.", "The shares of the highest filled and the lowest empty state are means over any states that are degenerate with them. Those within 0.3 eV can differ, since a flatter band nearby can outweigh that state.", "The empty d shell of Cs isn't projected on, so the other atoms' shares take in part of that weight.", "These states are calculated without spin–orbit coupling, which would split Cs 5p.", "The remaining notes are on the crystal's structure and ground state.", "The gap of a halide in r²SCAN+rVV10 is typically 25 to 35% too narrow, by our tests."], "caution": "Some of these results are doubtful; see the notes after them.", "structure": {"cell": {"a": 9.583, "b": 7.092, "c": 12.303}, "sites": [["Cs", "4c", 0.0276, 0.25, 0.1724], ["Cs", "4c", 0.3472, 0.25, 0.8968], ["Be", "4c", 0.2522, 0.25, 0.5827], ["Cl", "4c", 0.1939, 0.25, 0.424], ["Cl", "4c", 0.4634, 0.25, 0.6034], ["Cl", "8d", 0.1716, 0.0162, 0.6536]], "relaxed_in": "r²SCAN+rVV10", "starting_structure": "a calculated one from the Materials Project"}, "values": {"filled_shells": {"Cs 5p": {"electrons_per_atom": 6.0, "centre_eV": -5.78, "lower_mark_eV": -6.0, "upper_mark_eV": -5.3}, "Cl 3p": {"electrons_per_atom": 5.6, "centre_eV": -1.0, "lower_mark_eV": -2.7, "upper_mark_eV": -0.2}}, "shares_within_0.3_eV_of_the_valence_band_top_percent": {"Cl 3p": 98, "the rest": 2}, "shares_within_0.3_eV_of_the_conduction_band_bottom_percent": {"Cl 3p": 2, "the rest": 98}, "shares_of_the_highest_filled_state_percent": {"Cl 3p": 100}, "shares_of_the_lowest_empty_state_percent": {"the rest": 100}}, "ground_state": {"method": "r²SCAN+rVV10", "program": "our DFT code", "energy_above_hull_meV_per_atom": 0, "magnetic_order": "none"}, "notes_on_the_results": {"notes": ["The highest energy at which Cs 5p holds most of the states is −5.57 eV, and the next band begins 2.15 eV above that.", "The rest of the states lies in shells that aren't named, such as most elements' outer s, or in no orbital, as between the atoms. At the conduction-band bottom it is so large that the named shells are a poor description. Most metals' empty p shells aren't projected on, so their neighbours' counts and shares take in part of that weight."]}, "run_times": {"this_property": ["Our DFT code, r²SCAN+rVV10 single point with density of states (28 atoms, 36 k-points, 240-point k-mesh for the density of states): 58 s on 16 vCPUs (AMD EPYC)."]}}